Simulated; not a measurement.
{"formula": "NbNiTe2", "space_group": "P2_1/c", "property": "plasma frequency and Fermi velocity", "method": {"name": "r²SCAN+rVV10", "program": "The DFT code and BoltzTraP2 26.3.1", "known_error": "In our tests on 28 metals, its plasma frequencies missed the measured ones by 13% in the median and were mostly too high, most of all in the magnets Fe and FeSn, at 1.7 and 2.6 times the measured."}, "notes": ["BoltzTraP2 interpolated the bands from 3326 irreducible k-points. The sums over the Fermi surface are at 300 K, without spin–orbit coupling. The plasma frequency is Drude's, unscreened. All electrons are taken to have one mean free path λ, which isn't calculated. Correlations that make electrons heavier are left out."], "structure": {"cell": {"a": 8.291, "b": 6.281, "c": 7.927, "beta": 117.95}, "sites": [["Ni", "4e", 0.1184, 0.1431, 0.0584], ["Nb", "4e", 0.0111, 0.51, 0.802], ["Te", "4e", 0.2213, 0.748, 0.625], ["Te", "4e", 0.3163, 0.2478, 0.9061]], "relaxed_in": "r²SCAN+rVV10", "starting_structure": "a calculated one from the Open Quantum Materials Database"}, "values": {"plasma_frequency_eV": 1.79, "rms_fermi_velocity_1e5_m_per_s": 2.62, "resistivity_times_mean_free_path_1e-16_ohm_m2": 43.2, "lowest_plasma_frequency_eV": 1.17, "highest_plasma_frequency_eV": 2.56, "resistivity_times_mean_free_path_along_best_axis_1e-16_ohm_m2": 23.3, "resistivity_times_mean_free_path_along_worst_axis_1e-16_ohm_m2": 82.1}, "ground_state": {"method": "r²SCAN+rVV10", "program": "dft", "energy_above_hull_meV_per_atom": 0, "magnetic_order": "none"}, "notes_on_the_results": {"notes": ["The plasma frequency is 2.56 eV along b, 1.31 at 5° from the normal to the ab plane and 1.17 at 5° from a, with a root mean square of 1.79. On their own k-mesh, these sums have 0.41 states per eV and atom at the Fermi level.", "The resistivity times λ is 23.3 × 10⁻¹⁶ Ω m² along b, 69.9 at 19° from the normal to the ab plane and 82.1 at 19° from a, with a harmonic mean of 43.2."]}, "run_times": {"this_property": ["r²SCAN+rVV10 single point with band energies, 13 runs (16 atoms, 120 k-points): from 21 s (bands at 65 k-points) to 2.2 min (bands at 320 k-points) on 16 vCPUs, summing to 16 min.", "BoltzTraP2, band interpolation and Boltzmann transport, 4 runs (16 atoms): from 3 s (6 bands, 65 irreducible k-points) to 7 s (7 bands, 1,233 irreducible k-points) on 4 vCPUs (AMD EPYC), summing to 16 s.", "BoltzTraP2, band interpolation and Boltzmann transport (16 atoms, 7 bands, 3,326 irreducible k-points): 70 s on 32 vCPUs (AMD EPYC).", "Together these used 5.0 vCPU-hours."]}}